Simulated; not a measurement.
{"formula": "YPaV2O8", "space_group": "I-4m2", "property": "magnetocrystalline anisotropy and orbital moments", "method": {"name": "r²SCAN with spin–orbit coupling, in the projected form, self-consistently", "program": "dft", "known_error": "Our tests hardly cover such a crystal, and so don't give its error. r²SCAN has no unique form for spins that can tilt. On 60 random magnets with small cells, in the DFT code but with older PAW data and coarser k-meshes, the spin–orbit part in its multicollinear form, which we trust less, differed from the projected form's by a median of 21%, and had the other sign for 6."}, "notes": ["The anisotropy is for 0 K, and includes the dipolar energy.", "An element's sites are numbered as they come in the structure.", "The remaining notes are on the crystal's structure and ground state.", "Few compounds of Pa have been made, so a missing competing phase is likelier than usual.", "r²SCAN can choose the wrong magnetic order, or give one to a crystal that really has none."], "caution": "Some of these results are doubtful; see the notes after them.", "structure": {"cell": {"a": 7.05, "c": 6.511}, "sites": [["Y", "2a", 0, 0, 0], ["Pa", "2c", 0, 0.5, 0.25], ["V", "2b", 0, 0, 0.5], ["V", "2d", 0, 0.5, 0.75], ["O", "8i", 0.1958, 0, 0.6908], ["O", "8i", 0.3167, 0, 0.0794]], "relaxed_in": "r²SCAN", "starting_structure": "a calculated one from the Alexandria database"}, "values": {"anisotropy_constant_MJ_per_m3": -0.073, "anisotropy_energy_meV_per_magnetic_atom": -0.074, "easy_plane_at_right_angles_to": "c", "direction_is_clear_of_the_known_error": null, "spin_magnetisation_T": 0.14}, "ground_state": {"method": "r²SCAN", "program": "dft", "energy_above_hull_meV_per_atom": 75, "magnetic_order": "ferromagnetic"}, "notes_on_the_results": {"notes": ["These values may be far off, even in sign, since it is an insulator whose V has 2 of one spin's d orbitals, and none of the other's, over 80% full.", "The anisotropy is from self-consistent runs with spin–orbit coupling, which is too strong in a 5f shell for second variation. In r²SCAN, without the coupling, the spin moments within atomic spheres are Pa 0.18, V1 1.26, V2 0.04 μB. Without spin–orbit coupling, and on a rough k-mesh, the gap is about 0.1 eV. With the coupling, the narrowest in the self-consistent runs is 0.13 eV.", "The spins come out lying in the plane at right angles to c. Along c they cost 0.074 meV per magnetic atom more, so K = −0.073 MJ/m³, to within about 0.001 from the k-points. In our tests on insulators semilocal functionals have missed by as much as this K, so which direction is easiest is in some doubt.", "The anisotropy field 2|K|/M would be 1.28 T, but no field, magnetic hardness or energy product is given as a value where μ₀M is under 0.2 T.", "None of our tests against measurement had a 5f shell with so small a moment, or none.", "The dipolar part is summed over the spin density of the run without spin–orbit coupling. It leaves out each atom's field on itself, taking an atom to be all the points that lie nearest to it. With touching spheres as the atoms, it would be −0.006 meV per magnetic atom, in place of +0.000.", "In its projected form, r²SCAN sees the spin density only along the direction that is being tested, so a tilt of the spins away from that direction has no exchange field.", "The finest k-mesh has 343 points, with a smearing of 0.05 eV. The directions are compared by their free energies at that smearing. The PAW data and the cutoff, of 594 eV, are the defaults of the DFT code.", "The remaining notes are on the crystal's structure and ground state.", "Without a U, the gap in r²SCAN of a compound with moments on an open d shell can be several times too narrow."]}, "run_times": {"this_property": ["r²SCAN single point (12 atoms, 5×5×5 k-mesh, spin-polarised): 14 s on 8 vCPUs (Intel Xeon).", "NumPy and SciPy, dipolar sum over the spin density: 7 s on 8 vCPUs (Intel Xeon).", "r²SCAN+SOC single point, 6 runs (12 atoms, non-collinear): from 36 s (5×5×5 k-mesh) to 2.5 min (7×7×7 k-mesh) on 8 vCPUs (Intel Xeon), summing to 8.6 min.", "Together these used 71 vCPU-minutes."]}}